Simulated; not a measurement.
{"formula": "PuIn", "space_group": "P4/mmm", "property": "optical response and colour of a metal", "method": {"name": "r²SCAN", "program": "dft", "known_error": "In our tests on 21 metals, its reflectance near 633 nm missed the measured one by 4 percentage points in the median, but by 19 to 28 in copper, TiN and AuAl₂, and in an earlier test by 38 in VN."}, "notes": ["The spectrum is that of independent particles, without local fields or spin–orbit coupling. The free electrons' damping isn't calculated, but taken as 0.1 eV. The transitions between bands are smeared by 0.1 eV, and their lifetimes, which would smooth peaks and dips, are left out.", "A reflectance is a flat surface's at normal incidence, and the colour is that of its mirror reflection in daylight. They and ε are means over polarisations. The film is free-standing and has that mean ε, and the sunlight is AM1.5G. The sphere is far smaller than the wavelength, and a value for a range is a mean over photon energy.", "These are the figures of the magnetic order that is given, and can change much with that order. The plasma energy and colour can be far off if the moments are false. Correlation, which makes the electrons of a narrow f band heavier, is left out, so the real plasma energies are probably lower. r²SCAN misplaces the f levels of Pu, so the transitions from or to them are unreliable.", "The lowest plasmon is taken as the first energy at which ε₁ rises through zero with an ε₂ under 2, or under 5 if that zero is sharp. The strongest peak of energy loss can lie far higher. Over 8 eV ε₁ often grazes zero, so the plasmon can be many eV wide, and another zero could have counted. Its energy hasn't been tested against measurement.", "The remaining notes are on the crystal's structure and ground state.", "A partly filled 5f shell has several states in r²SCAN, and a calculation can end in one that is up to 0.1 eV per atom above the lowest, with another gap and another ranking of the magnetic orders. In our tests, r²SCAN's volumes for metals with moments on plutonium ran from 6% too small to 10% too large.", "The ground state's moments on plutonium are the spins alone, without the orbital moments that spin–orbit coupling brings. The real moments on plutonium, and their order, may be quite different, and in many such metals they vanish.", "DFT can miss strong correlation in the 5f bands of plutonium, so the real states at the Fermi level may be quite different.", "r²SCAN can give a metal moments that are too large, or that the real one lacks, and can choose the wrong order."], "structure": {"cell": {"a": 3.256, "c": 4.898}, "sites": [["Pu", "1a", 0, 0, 0], ["In", "1d", 0.5, 0.5, 0.5]], "relaxed_in": "r²SCAN", "starting_structure": "a calculated one from the Materials Project"}, "values": {"unscreened_plasma_energy_of_free_electrons_eV": 2.35, "least_unscreened_plasma_energy_over_polarisations_eV": 1.67, "polarisation_of_plasmon_and_onset": "across c", "lowest_plasmon_eV": 12.36, "interband_onset_eV": null, "reflectance_percent": {"450 nm": 56, "550 nm": 58, "633 nm": 58, "650 nm": 58}, "permittivity_at_633_nm": {"ε1": -2.7, "ε2": 23}, "interband_ε2": {"0.5 eV": 85, "0.75 eV": 75, "1 eV": 44, "1.25 eV": 29, "1.5 eV": 31, "2 eV": 22, "3 eV": 11, "5 eV": 7.3}, "plasmonic_quality_−ε1/ε2_at_633_nm": 0.12, "colour_CIELAB": {"L*": 81, "a*": 0, "b*": 2, "C*": 2}, "sunlight_absorbed_by_an_opaque_piece_percent": 39, "daylight_through_a_10_nm_film_percent": 22, "width_of_hyperbolic_range_eV": 0.0, "absorption_of_a_small_sphere_in_water_um2_per_um3": {"400 to 700 nm": 17, "700 to 1350 nm": 4.6}, "mean_interband_ε2_from_800_to_2500_nm": 51}, "ground_state": {"method": "r²SCAN", "program": "dft", "energy_above_hull_meV_per_atom": 5, "magnetic_order": "antiferromagnetic"}, "notes_on_the_results": {"notes": ["The free electrons' plasma energy is 2.35 eV (2.6 across c and 1.7 along c). The plasmon is given for light polarised across c, where the crystal conducts best. That polarisation's ε₁ first rises through zero at 0.33 eV, but with an ε₂ of 131 that is too damped to count as a plasmon. The lowest zero that is sharp, or has little loss, is the plasmon at 12.36 eV.", "For light polarised across c, the ε₂ of the transitions between bands is already over 1 at 0.3 eV, the lowest energy that is looked at, so no onset is given. A clear window, in which it stays under 1 just above the plasmon, is looked for only where the plasmon lies under 5 eV.", "At 633 nm, by axis, ε is −4.6 + 21i across c and 1.0 + 26i along c.", "The absorption of a small sphere of it in water has no strong, clear peak between 0.5 and 5 eV, but rises to 71 μm² per μm³ by 5 eV. The sphere's plasmon needs ε₁ near −3.5 and a small ε₂.", "From 0.67 eV to 1.98 eV, ε₁ is negative for one polarisation and positive for another, and that is the widest of several such stretches. But to count as hyperbolic it has to be larger in size than ε₂ in both, and no such range is 0.05 eV wide. Within that stretch it comes nearest at 0.78 eV, where ε is −20 + 84i across c and 11 + 48i along c."]}, "run_times": {"this_property": ["r²SCAN single point with independent-particle optics (4 atoms, 2,000 k-points, 54 empty bands, spin-polarised): 25 min on 4 vCPUs (AMD EPYC)."]}}